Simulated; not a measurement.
{"formula": "Sr2Rh4GaGe3", "space_group": "P-4m2", "property": "Bader charges", "method": {"name": "r²SCAN, with Bader's analysis of the density", "program": "our DFT code", "known_error": "In our tests on over 100 crystals, our DFT code's and VASP's mean charges of an element differed by 0.01 e in the median, and by about 0.3 e at most, in perchlorates, where our DFT code's match a calculation with all the electrons."}, "notes": ["Sites are numbered by element in the order of the structure's list, and are given only where an element's atoms differ by 0.05 e or more.", "A Bader charge is not an oxidation state: in a salt it's usually smaller, and in an alloy it also counts how the atoms share the space.", "Our own script averages the atoms' charges, and gives any maximum of the density on a bond between two like atoms of a non-metal or metalloid to those atoms.", "Electrons between the atoms, as in an electride, count as an atom's unless the density has a maximum there."], "values": {"mean_charges_e": {"Sr": 1.39, "Rh": -0.8, "Ga": 0.35, "Ge": 0.02}, "charges_of_unlike_sites_e": {"Rh1": -0.61, "Rh2": -0.61, "Rh3": -0.98, "Ge1": 0.06, "Ge2": 0.0}, "mean_basin_volumes_Å3": {"Sr": 17.3, "Rh": 21.2, "Ga": 15.2, "Ge": 17.5}}, "structure": {"cell": {"a": 4.267, "c": 10.274}, "sites": [["Sr", "2g", 0, 0.5, 0.2501], ["Rh", "1a", 0, 0, 0], ["Rh", "1b", 0.5, 0.5, 0], ["Rh", "2g", 0, 0.5, 0.6286], ["Ga", "1c", 0.5, 0.5, 0.5], ["Ge", "1d", 0, 0, 0.5], ["Ge", "2g", 0, 0.5, 0.8764]], "relaxed_in": "r²SCAN", "starting_structure": "a calculated one from the Alexandria database"}, "ground_state": {"method": "r²SCAN", "program": "our DFT code", "energy_above_hull_meV_per_atom": 55, "magnetic_order": "none"}, "run_times": {"this_property": ["Our DFT code, r²SCAN single point with Bader charges (10 atoms, 486 k-points): 52 s on 4 vCPUs (AMD EPYC)."]}}